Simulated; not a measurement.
{"formula": "Fr4AmO4", "space_group": "C2/m", "property": "orbital make-up of the electronic states", "method": {"name": "r²SCAN+rVV10, with Löwdin's projections of the states", "program": "our DFT code", "known_error": "In our tests on 61 crystals, our DFT code and VASP agreed within 0.05 eV on a centre and 1 point on a share nine times in ten, but another choice of orbitals often changes a share by 10 to 60% of itself, and typically moves a centre by 0.1 eV, or by 0.3 for an early metal's d and 0.7 for a metal's p."}, "notes": ["Our DFT code projects the states on free atoms' orbitals, made orthogonal by Löwdin's method, and our own script averages over energy, so counts and shares are approximate.", "A shell's centre is the mean energy of the middle 80% of its filled states, over all its element's atoms, and its marks are the means around their 10% and 90% points. Its count includes its share of the bonds, so a formally empty shell has one too.", "What a shell has below the lowest energy that is counted, as in the 2s bands of N, O and F, is left out, so its count can be short.", "Energies are from the valence-band top, and states are counted down to −12 eV. A shell may have gaps between its marks, so its centre is a mean and needn't be a level. Weight in a distant band can pull a mark far out, and the centre too.", "In reality the 5f states of Am are much changed by spin–orbit coupling and by correlation, which are left out, so their figures are only a rough guide.", "The shares of the highest filled and the lowest empty state are means over any states that are degenerate with them. Those within 0.3 eV can differ, since a flatter band nearby can outweigh that state.", "The rest of the states lies in shells that aren't named, such as most elements' outer s, or in no orbital, as between the atoms. Most metals' empty p shells aren't projected on, so their neighbours' counts and shares take in part of that weight.", "The d shell of Am is wide enough to take in part of the neighbours' states, so its weight in the filled states can be too high.", "The remaining notes are on the crystal's structure and ground state.", "Nearly all the compounds of Am and Fr from which the hull is built are copies of like elements' compounds, so a missing competing phase is likelier than usual.", "A partly filled 5f shell has several states in r²SCAN, and a calculation can end in one that is up to 0.1 eV per atom above the lowest, with another gap and another ranking of the magnetic orders. In our tests against measurement, r²SCAN bound trivalent americium too weakly, by about 0.8 eV for each Am atom, and tetravalent by 0.4. So it can make americium divalent where it really isn't.", "The ground state's moments on americium are the spins alone, without the orbital moments that spin–orbit coupling brings. In trivalent americium, the usual kind, the orbital moment cancels the spin, so americium may really have no moment.", "r²SCAN puts the filled 5f levels of americium too high and the empty ones too low, so the real gap may be much wider than r²SCAN's, as it was by 1.5 to 2 eV in our tests of three dioxides.", "r²SCAN+rVV10 can choose the wrong magnetic order, or give one to a crystal that really has none."], "caution": "The crystal's structure or ground state is in some doubt; see the notes after the results.", "structure": {"cell": {"a": 13.921, "b": 3.796, "c": 10.24, "beta": 121.19}, "sites": [["Fr", "4i", 0.2079, 0, 0.8062], ["Fr", "4i", 0.4051, 0, 0.6187], ["Am", "2a", 0, 0, 0], ["O", "4i", 0.1452, 0, 0.2272], ["O", "4i", 0.4304, 0, 0.0634]], "relaxed_in": "r²SCAN+rVV10", "starting_structure": "a guess, made by putting other elements into another crystal's structure, with its cell estimated from like compounds, by learned potentials and a fit to DFT's volumes"}, "values": {"filled_shells": {"Am 6d": {"electrons_per_atom": 1.5, "centre_eV": -3.38, "lower_mark_eV": -7.5, "upper_mark_eV": -2.5}, "Am 5f": {"electrons_per_atom": 5.9, "centre_eV": -1.5, "lower_mark_eV": -2.9, "upper_mark_eV": -0.6}, "O 2p": {"electrons_per_atom": 5.0, "centre_eV": -2.64, "lower_mark_eV": -3.9, "upper_mark_eV": -1.8}}, "shares_within_0.3_eV_of_the_valence_band_top_percent": {"Am 5f": 52, "O 2p": 41, "Am 6d": 1, "the rest": 5}, "shares_within_0.3_eV_of_the_conduction_band_bottom_percent": {"Am 5f": 72, "O 2p": 21, "the rest": 7}, "shares_of_the_highest_filled_state_percent": {"Am 5f": 50, "O 2p": 47, "the rest": 3}, "shares_of_the_lowest_empty_state_percent": {"Am 5f": 72, "O 2p": 19, "the rest": 9}, "other_spins_edge_below_the_valence_band_top_eV": 1.79, "other_spins_edge_above_the_conduction_band_bottom_eV": 0.25, "top_and_bottom_have_opposite_spins": false}, "ground_state": {"method": "r²SCAN+rVV10", "program": "our DFT code", "energy_above_hull_meV_per_atom": 0, "magnetic_order": "ferromagnetic", "kind_of_order_is_decided_in_this_method": false}, "notes_on_the_results": {"notes": ["The remaining notes are on the crystal's structure and ground state.", "The magnetic order is undecided, since the lowest states are too close to rank with confidence."]}, "run_times": {"this_property": ["Our DFT code, r²SCAN+rVV10 single point with density of states (9 atoms, 8×8×8 k-mesh, 16×16×16 k-mesh for the density of states, spin-polarised): 7.0 min on 16 vCPUs (Intel Xeon)."]}}